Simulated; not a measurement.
{"step": "Zr(MeCp)* → Zr(cyclo[C(CH2)CHCHCHCH])* + H*", "abbreviations": {"MeCp": "methylcyclopentadienyl, C6H7"}, "face": "ZrSi₂(021)", "about": "Part of a network of reactions for the thermal atomic layer deposition of ZrSi2 on itself. The slab was cut from the crystal at rev-vdW-DF2's lattice (a = 3.698, b = 14.789, c = 3.674 Å), and is 8.9 Å thick, with its lowest 56% of atoms held and Si outermost. In rev-vdW-DF2 it had the lowest surface energy, by only 2.8%, of 36 endings of 9 low-index faces that aren't polar, each in its smallest cell, at chemical potentials midway between those of the film's equilibria with its two neighbouring solids. In rev-vdW-DF2's tests of this slab with Cl, CO and an adatom, a finer k-mesh than the energies' moved an energy of adsorption by up to 0.02 eV (1.3%), a wider cell (where the site was the same) by 0.03 eV (2.3%), and more held layers by 0.10 eV (7.1%), where the percentages are of those energies' mean size. By rev-vdW-DF2's static energies this ending would take up more Si even at the film's Si-poor limit, so a lone fragment here binds to a face that would probably be partly covered.", "method": "Plane-wave PAW DFT in our DFT code. rev-vdW-DF2 made the structures and vibrations, from starts that learned potentials proposed, and r²SCAN+rVV10, optB88-vdW and RPBE are single points on those structures. optB88-vdW is close kin to rev-vdW-DF2, so their agreement shows little, and RPBE has no dispersion, so it binds large fragments too weakly. A star marks what is adsorbed. Each fragment is alone in its cell on a clean face, where a film that grows is crowded and rough. Energies are electronic, with no zero-point energy unless they say so. The slab is Zr18Si36, with its lowest 30 atoms held, in a cell of 0.92 nm² by 27.5 Å, with a dipole correction. Its k-mesh is 2×2 shifted for structures and 3×3 for energies, which are extrapolated from a Gaussian smearing of 0.2 eV. Each energy had a search for lower electronic states. rev-vdW-DF2's also tested for a magnet, and the other methods have spin only where it found one. Wavenumbers are with the slab held still, so by the reduced mass the stretch of a bond to one of its atoms is too low, by up to about half where that atom is much the lighter. Reactants and products are each at their lowest found, and apart, from runs that aren't among those timed here. Atoms count as bonded within 1.22 times the sum of their covalent radii plus 0.1 Å, and hollows of different stacking aren't told apart.", "search": "The learned potential PET-MAD began 18 scans and 40 guesses with the bonds half made, and refined the lowest, which it also tried at 24 other places. Another learned potential climbed from 32 copies of the lowest tops. DFT tried 3 of the lowest paths, and a lower one may exist. Moves between sites and conformers are taken to be faster than the step. One calculator jumped between all these structures, which is the likely cause of any warning on its trajectory's energy.", "known_errors": ["Against 15 barriers of small molecules on Ru, Rh, Ir and NiAl, derived from measurements (three are those of functionals that match molecular beams, one of them RPBE), the mean absolute error was 0.41 eV (46% of the mean size) in rev-vdW-DF2, 0.50 (55%) in r²SCAN+rVV10, 0.35 (39%) in optB88-vdW and 0.16 (18%) in RPBE. On average rev-vdW-DF2 put the 7 from the gas 0.56 eV (77%) too low, the 5 splittings on the surface 0.29 eV (31%) too low and the 3 recombinations 0.28 eV (22%) too high. In rev-vdW-DF2, 29 differences between them of over 0.2 eV (0.87 on average) were 58% off, and 86% had the right sign. So rev-vdW-DF2 missed our pass mark (0.2 eV and 25%, with differences under 50% off and 85% right in sign). RPBE met it. Trends between faces are barely tested. No measured case had a halogen, a precursor or a large ligand, or was on Mo or a silicide.", "In all 26 whole reactions that were checked against tabulated enthalpies (of metal halides, carbonyls and RuO₄), all four methods put the way from the gaseous precursor to the film too far uphill, by a mean 1.6 to 1.9 eV a molecule (47% to 57% of the mean size). Their spread doesn't show this error, and how it's shared among the steps is unknown.", "A random 162 steps were searched again on PET-MAD alone, about three times as hard and from another seed. In rev-vdW-DF2 its top was over 0.1 eV lower (about 14% of a typical barrier) in 24, and that much higher in 11. Only 10 of the lower ones were converged saddles that lead to the products, and those were at most 0.5 eV lower.", "As a test of the program alone, VASP made r²SCAN+rVV10 single points on the same structures for 1099 steps of smaller fragments without spin. Its barriers differed from our DFT code's by a mean 0.004 eV (0.6% of their mean size), and by at most 0.03."], "outcome": "The top is a saddle that was converged on DFT's forces, with a negative curvature along its mode. DFT relaxations from its two sides gave the structures before and after it. Those could stop at 0.05 eV/Å, so either may be a shelf and no true minimum.", "top_above_the_reactants_eV": {"rev-vdW-DF2": 1.21, "r²SCAN+rVV10": 1.31, "optB88-vdW": 1.27, "RPBE": 1.4, "range": "0.19 eV, 15% of their mean size (0.10 eV without RPBE)"}, "reaction_energy_eV": {"rev-vdW-DF2": -0.11, "r²SCAN+rVV10": -0.2, "optB88-vdW": -0.06, "RPBE": 0.04, "range": "0.24 eV, 234% of their mean size (0.14 eV without RPBE)", "signs": "differ, but only by RPBE's"}, "rates": {"about": "By transition-state theory, at kT/h over the highest in free energy of the top and the two sides, with no tunnelling, diffusion or count of equivalent paths. Where two fragments meet, a constant is per site, and is to be multiplied by both coverages. The adsorbate's atoms vibrate harmonically on a rigid slab, with imaginary modes and those under 50 cm⁻¹ raised to that, which understates the entropy of what is loosely bound.", "°C": [200, 300, 400], "forward": {"rev-vdW-DF2_zero_point_change_to_the_top_eV": -0.19, "rev-vdW-DF2_prefactor_over_the_top_at_300_°C_per_s": "2.0e+12", "log10_rate_constant_per_s": {"rev-vdW-DF2": [1.3, 3.3, 4.7], "r²SCAN+rVV10": [0.3, 2.4, 3.9], "optB88-vdW": [0.7, 2.8, 4.3], "RPBE": [-0.7, 1.6, 3.2], "range": [2.0, 1.7, 1.5], "range_without_RPBE": [1.0, 0.9, 0.8]}}, "backward": {"rev-vdW-DF2_zero_point_change_to_the_top_eV": -0.07, "rev-vdW-DF2_prefactor_over_the_top_at_300_°C_per_s": "2.6e+13", "log10_rate_constant_per_s": {"rev-vdW-DF2": [0.1, 2.5, 4.2], "r²SCAN+rVV10": [-1.9, 0.8, 2.8], "optB88-vdW": [-0.1, 2.4, 4.1], "RPBE": [-0.4, 2.1, 3.8], "range": [2.0, 1.7, 1.4], "range_without_RPBE": [2.0, 1.7, 1.4]}}}, "in_rev-vdW-DF2": {"apart": {"Zr(MeCp)*": "Zr to 4 Si and 2 Zr", "Zr(cyclo[C(CH2)CHCHCHCH])*": "Zr to 4 Si and 2 Zr; C to 1 Si", "H*": "H to 1 Si and 1 Zr"}, "along_the_path": {"before": {"eV_against_the_top_on_the_structures_mesh": -1.19, "parting_C2–H3_Å": 1.1, "bonded": "Zr to 4 Si and 3 Zr"}, "top": {"eV_against_the_top_on_the_structures_mesh": 0.0, "parting_C2–H3_Å": 1.86, "bonded": "Zr to 3 Si and 3 Zr; H to 1 Zr"}, "after": {"eV_against_the_top_on_the_structures_mesh": -1.17, "parting_C2–H3_Å": 2.77, "bonded": "Zr to 4 Si and 2 Zr; C to 1 Si; H to 1 Zr"}}, "at_the_top": {"bonds_to_the_slab_Å": {"Zr1–Si(s)": [2.64, 2.73, 2.95], "Zr1–Zr(s)": [3.18, 3.29, 3.83], "H3–Zr(s)": [2.1]}, "own_bonds_Å": {"Zr1–C2": 2.65, "Zr1–H3": 2.0, "Zr1–C6": 2.32, "C2–C6": 1.41, "Zr1–C7": 2.43, "C6–C7": 1.46, "Zr1–C9": 2.61, "C7–C9": 1.41, "Zr1–C11": 2.62, "C9–C11": 1.43, "Zr1–C13": 2.45, "C6–C13": 1.46, "C11–C13": 1.41}, "bader_charge_e": 0.73, "bader_charges_e": {"Zr1": 1.49, "C2": -0.09, "C6": -0.12, "C7": -0.18, "C9": -0.1, "C11": -0.11, "C13": -0.16}, "work_function_eV": {"clean": 4.95, "with_it": 3.92}, "d_band_centre_of_the_bonded_atoms_when_clean_eV": 1.3, "largest_move_of_a_slab_atom_Å": 0.19, "wavenumbers_cm-1": "459i 43 70 80 107 150 163 247 267 297 348 360 414 582 646 725 734 779 786 820 823 884 907 947 996 1037 1044 1051 1220 1260 1284 1298 1358 1413 1421 1465 3044 3124 3130 3138 3142 3147", "structure_Å": "Zr1 0.00 0.00 0.95; C2 -1.84 -0.55 2.78; H3 -1.95 -0.46 0.93; H4 -2.32 -1.52 2.69; H5 -2.51 0.30 2.93; C6 -0.48 -0.46 3.17; C7 0.25 0.79 3.23; H8 -0.18 1.77 3.44; C9 1.61 0.52 2.94; H10 2.41 1.25 2.89; C11 1.75 -0.88 2.69; H12 2.68 -1.38 2.43; C13 0.49 -1.49 2.83; H14 0.26 -2.55 2.71; Si(s) 0.34 -0.12 -1.98; Zr(s) 2.65 -1.65 -1.27; Zr(s) -2.31 -0.64 -1.14; Zr(s) -0.19 2.53 -1.14; Si(s) 0.00 -2.23 -0.46; Si(s) 2.10 1.06 -0.45"}}, "run_times": ["a search for a fragment's poses with the learned potential PET-MAD (68 atoms): 355 s on 16 vCPUs (Intel Xeon).", "a search for a step's saddles with the learned potential PET-MAD (68 atoms): 666 s on 16 vCPUs (Intel Xeon).", "rev-vdW-DF2 search for a saddle and its ends in our DFT code, with the learned potential PET-MAD choosing the steps, 2 runs (68 atoms): 552 to 656 s each on 16 vCPUs (AMD EPYC).", "rev-vdW-DF2 relaxation of a slab in our DFT code (54 atoms): 18 s on 16 vCPUs (AMD EPYC).", "rev-vdW-DF2 single point on a slab in our DFT code, with a search for lower electronic states, 3 runs (54 to 68 atoms): 10 to 330 s each on 16 vCPUs (AMD EPYC, Intel Xeon).", "r²SCAN+rVV10 single point on a slab in our DFT code, with a search for lower electronic states, 2 runs (54 to 68 atoms): 70 to 227 s each on 16 vCPUs (AMD EPYC, Intel Xeon).", "optB88-vdW single point on a slab in our DFT code, with a search for lower electronic states, 2 runs (54 to 68 atoms): 75 to 95 s each on 16 vCPUs (Intel Xeon).", "RPBE single point on a slab in our DFT code, with a search for lower electronic states, 2 runs (54 to 68 atoms): 21 to 42 s each on 16 vCPUs (AMD EPYC, Intel Xeon).", "searches for saddles and their ends with a learned potential, and not DFT (68 atoms): 19 s on one shared H100.", "rev-vdW-DF2 force constants of an adsorbate by finite differences in our DFT code, 3 runs (68 atoms): 173 to 313 s each on 16 vCPUs (AMD EPYC, Intel Xeon)."]}